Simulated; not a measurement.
{"formula": "ScAl7", "space_group": "Fm-3m", "property": "electric field gradients and quadrupole couplings", "method": {"name": "r²SCAN", "program": "dft", "known_error": "In our tests on 74 crystals, 83 quadrupole couplings of various elements lay typically 10% from the measured ones, and within 25% four times in five, though small ones can be far off."}, "notes": ["The gradients are for atoms at rest. Vzz is the tensor's principal value of largest size. A coupling is the size of eQVzz/h, for the isotope's tabulated quadrupole moment Q (Stone, IAEA, INDC(NDS)-0833, 2021). A site's number counts its element's sites in the structure's order."], "structure": {"cell": {"a": 8.113}, "sites": [["Sc", "4a", 0, 0, 0], ["Al", "4b", 0.5, 0.5, 0.5], ["Al", "24d", 0, 0.25, 0.25]], "relaxed_in": "r²SCAN", "starting_structure": "a calculated one from the Alexandria database"}, "values": {"sites": {"Sc": {"Vzz_1e21_V_per_m2": 0.0}, "Al1": {"Vzz_1e21_V_per_m2": 0.0}, "Al2": {"Vzz_1e21_V_per_m2": -1.53, "asymmetry": 0.02, "Vzz_axis": "along ⟨110⟩ (towards a neighbouring Sc)", "isotope": "27Al", "quadrupole_coupling_size_MHz": 5.43, "highest_NQR_line_MHz": 1.63}}}, "ground_state": {"method": "r²SCAN", "program": "dft", "energy_above_hull_meV_per_atom": 58, "magnetic_order": "none"}, "notes_on_the_results": {"notes": ["By Löwdin's projections, Al2's p orbital along the axis of Vzz holds 0.80 electrons, and the two across it 0.68 each on average. These counts move charge from anions to cations, so they compare only between sites with like neighbours, and to about 0.03 electron. In our tests an imbalance of under 0.2 electron followed the gradient poorly."]}, "run_times": {"this_property": ["r²SCAN single point with electric field gradients, 2 runs (8 atoms): 5 s (11×11×11 k-mesh) and 11 s (14×14×14 k-mesh) on 4 vCPUs (AMD EPYC).", "r²SCAN single point (8 atoms, 9×9×9 k-mesh): 5 s on 4 vCPUs (AMD EPYC).", "Together these used 84 vCPU-seconds."]}}